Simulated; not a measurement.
{"formula": "Ba4GeP4", "space_group": "P-43n", "property": "Bader charges", "method": {"name": "r²SCAN+rVV10, with Bader's analysis of the density", "program": "our DFT code", "known_error": "In our tests on over 100 crystals, our DFT code's and VASP's mean charges of an element differed by 0.01 e in the median, and by about 0.3 e at most, in perchlorates, where our DFT code's match a calculation with all the electrons."}, "notes": ["A Bader charge is not an oxidation state: in a salt it's usually smaller, and in an alloy it also counts how the atoms share the space.", "Our own script averages the atoms' charges, and gives any maximum of the density on a bond between two like atoms of a non-metal or metalloid to those atoms.", "The remaining notes are on the crystal's structure and ground state.", "The gap in r²SCAN+rVV10 is typically 20 to 30% too narrow, by our tests."], "structure": {"cell": {"a": 13.096}, "sites": [["Ba", "8e", 0.1451, 0.1451, 0.1451], ["Ba", "24i", 0.0949, 0.3549, 0.8675], ["Ge", "2a", 0, 0, 0], ["Ge", "6c", 0.25, 0.5, 0], ["P", "8e", 0.3956, 0.3956, 0.3956], ["P", "24i", 0.1035, 0.3489, 0.6119]], "relaxed_in": "r²SCAN+rVV10", "starting_structure": "a calculated one from the Materials Project"}, "values": {"mean_charges_e": {"Ba": 1.35, "Ge": 0.51, "P": -1.47}, "mean_basin_volumes_Å3": {"Ba": 29.1, "Ge": 15.4, "P": 37.3}}, "ground_state": {"method": "r²SCAN+rVV10", "program": "our DFT code", "energy_above_hull_meV_per_atom": 0, "magnetic_order": "none"}, "run_times": {"this_property": ["Our DFT code, r²SCAN+rVV10 single point with Bader charges (72 atoms, 3×3×3 k-mesh): 77 s on 16 vCPUs (AMD EPYC)."]}}